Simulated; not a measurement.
{"formula": "Rb3AgCu2F9", "space_group": "P-1", "property": "altermagnetism and spin splitting", "method": {"name": "r²SCAN+U (U = 3 eV on Cu)", "program": "dft", "known_error": "Its classing of a given order agreed with a second analysis for all 137 antiferromagnets in our tests, so it is as sure as the calculated order and structure."}, "notes": ["In the calculated order, spins are opposed in all of the Cu–Cu pairs at 3.96 Å and in none at 4.07 Å. The real crystal's pattern can be another.", "The remaining notes are on the crystal's structure and ground state.", "r²SCAN+U can choose the wrong magnetic order, or give one to a crystal that really has none.", "Where Cu is beyond divalent, the gap and the moments can be false: r²SCAN with a U gave both to LaCuO₃, whose films are paramagnetic metals (Wang et al., arXiv:2504.07369, 2025).", "With a U, an order of the d orbitals can distort a crystal far more than it really does."], "caution": "The crystal's structure or ground state is in some doubt; see the notes after the results.", "values": {"is_altermagnet": false, "largest_spin_moment_within_a_sphere_μB": 0.79}, "structure": {"cell": {"a": 5.847, "b": 5.929, "c": 7.289, "alpha": 88.79, "beta": 89.39, "gamma": 60.69}, "sites": [["Rb", "1a", 0, 0, 0], ["Rb", "2i", 0.3455, 0.3252, 0.6658], ["Ag", "1b", 0, 0, 0.5], ["Cu", "2i", 0.3203, 0.3412, 0.154], ["F", "1c", 0, 0.5, 0], ["F", "1d", 0.5, 0, 0], ["F", "1e", 0.5, 0.5, 0], ["F", "2i", 0.1492, 0.1892, 0.3189], ["F", "2i", 0.1489, 0.6774, 0.3251], ["F", "2i", 0.3916, 0.8006, 0.6883]], "relaxed_in": "r²SCAN+U (U = 3 eV on Cu)", "starting_structure": "a calculated one from the Alexandria database"}, "ground_state": {"method": "r²SCAN+U", "program": "dft", "energy_above_hull_meV_per_atom": 21, "magnetic_order": "antiferromagnetic"}, "notes_on_the_results": {"notes": ["It isn't an altermagnet, since a translation takes one spin's atoms to the other's, which makes the two spins' bands the same at every k-point. None of the orders that were searched is one.", "The remaining notes are on the crystal's structure and ground state.", "The crystal's relaxation began in space group P-3m1 with 15 atoms in the primitive cell, and didn't keep that symmetry.", "The crystal has moments on Ag, which has no U, and in our tests on such compounds the gap in r²SCAN+U was typically a third of HSE06's."]}}